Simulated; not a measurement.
{"formula": "CaAl2O4", "space_group": "P2_1", "property": "dielectric response", "method": {"name": "r²SCAN perturbation theory, at 0 K", "program": "dft", "known_error": "In our tests against measurements, in r²SCAN, electronic permittivities of main-group and closed-shell compounds were typically 4% too high (65 crystals), and static ones under 20 were 4% off (85, mostly measured at room temperature)."}, "notes": ["The indices and the reflectance, at normal incidence, hold well below the gap and above the vibrations, and the polarisability is by Clausius and Mossotti's relation. A single permittivity is a mean over directions, and the single index and the reflectance follow from the mean electronic permittivity. The principal indices are listed lowest first, and the birefringence is their spread.", "Tensors have x along a and y in the plane of a and b, and a Born tensor is that of the atom at its site's listed position, with a row for each direction of the field. An element's sites are numbered in the structure's order.", "The listed frequencies are harmonic, at Γ and transverse, with each degenerate set given once. Stability away from Γ wasn't calculated.", "The static permittivity is for a cell that keeps its shape, so it leaves out any part from a piezoelectric strain.", "The remaining notes are on the crystal's structure and ground state.", "The gap in r²SCAN is typically 20 to 30% too narrow, by our tests."], "caution": "The crystal's structure or ground state is in some doubt; see the notes after the results.", "structure": {"cell": {"a": 5.072, "b": 8.63, "c": 8.19, "beta": 94.89}, "sites": [["Ca", "2a", 0.2027, 0, 0.0306], ["Ca", "2a", 0.2625, 0.0062, 0.4693], ["Al", "2a", 0.1997, 0.6792, 0.3208], ["Al", "2a", 0.2105, 0.683, 0.7125], ["Al", "2a", 0.2857, 0.343, 0.8149], ["Al", "2a", 0.2817, 0.3528, 0.2034], ["O", "2a", 0.0591, 0.8145, 0.8369], ["O", "2a", 0.08, 0.4966, 0.7399], ["O", "2a", 0.0911, 0.1743, 0.8142], ["O", "2a", 0.0943, 0.7347, 0.5117], ["O", "2a", 0.3624, 0.5008, 0.3451], ["O", "2a", 0.3806, 0.4105, 0.0135], ["O", "2a", 0.4155, 0.8289, 0.2747], ["O", "2a", 0.4406, 0.1765, 0.2632]], "relaxed_in": "r²SCAN", "starting_structure": "a guess, made by putting other elements into another crystal's structure, and relaxing or resizing it with learned potentials"}, "values": {"static_permittivity": 8.74, "electronic_permittivity": 2.77, "ionic_permittivity": 5.97, "refractive_index": 1.67, "principal_refractive_indices": [1.659, 1.664, 1.672], "birefringence": 0.014, "reflectance_below_the_gap": 0.062, "electronic_polarisability_Å3_per_formula_unit": 7.92, "static_permittivity_tensor": [[7.95, 0, -0.93], [0, 10.2, 0], [-0.93, 0, 8.11]], "electronic_permittivity_tensor": [[2.79, 0, 0.02], [0, 2.77, 0], [0.02, 0, 2.76]], "born_charges_e": [{"site": "Ca1", "mean": 2.4, "tensor": [[2.37, -0.06, 0.07], [-0.07, 2.32, 0.05], [0.03, 0.05, 2.5]]}, {"site": "Ca2", "mean": 2.41, "tensor": [[2.4, -0.02, 0.12], [0, 2.36, 0.02], [0.14, 0.01, 2.45]]}, {"site": "Al1", "mean": 2.49, "tensor": [[2.44, -0.07, 0.08], [-0.08, 2.6, -0.06], [0.02, -0.01, 2.42]]}, {"site": "Al2", "mean": 2.51, "tensor": [[2.61, -0.03, -0.07], [-0.04, 2.48, 0.02], [0.02, -0.02, 2.44]]}, {"site": "Al3", "mean": 2.52, "tensor": [[2.68, 0.08, 0.01], [0.04, 2.47, 0.04], [0.02, 0.09, 2.4]]}, {"site": "Al4", "mean": 2.52, "tensor": [[2.51, 0, 0.01], [0, 2.55, 0.04], [-0.02, 0, 2.51]]}, {"site": "O1", "mean": -1.85, "tensor": [[-2.06, 0.17, 0.07], [0.2, -1.78, -0.35], [0.09, -0.37, -1.72]]}, {"site": "O2", "mean": -1.89, "tensor": [[-1.85, 0.02, -0.15], [-0.02, -2.14, 0.25], [-0.13, 0.27, -1.68]]}, {"site": "O3", "mean": -1.84, "tensor": [[-1.82, -0.24, -0.35], [-0.24, -1.92, 0.11], [-0.34, 0.09, -1.78]]}, {"site": "O4", "mean": -1.85, "tensor": [[-1.51, -0.08, 0.12], [-0.1, -1.69, 0.11], [0.09, 0.05, -2.35]]}, {"site": "O5", "mean": -1.84, "tensor": [[-1.68, 0.19, -0.25], [0.2, -2.11, -0.27], [-0.27, -0.29, -1.74]]}, {"site": "O6", "mean": -1.86, "tensor": [[-1.88, -0.19, 0.13], [-0.19, -1.42, 0.06], [0.15, 0.01, -2.27]]}, {"site": "O7", "mean": -1.85, "tensor": [[-2.11, -0.18, 0.36], [-0.19, -1.81, 0.11], [0.37, 0.13, -1.64]]}, {"site": "O8", "mean": -1.86, "tensor": [[-2.11, 0.1, -0.15], [0.11, -1.91, 0.17], [-0.17, 0.16, -1.55]]}], "infrared_active_frequencies_cm-1": [90, 93, 107, 110, 121, 129, 138, 153, 157, 162, 167, 181, 183, 194, 197, 203, 207, 208, 219, 221, 229, 241, 248, 263, 264, 268, 270, 286, 287, 299, 303, 307, 326, 336, 356, 364, 371, 375, 394, 395, 400, 413, 420, 428, 430, 446, 449, 454, 459, 510, 514, 532, 545, 586, 608, 609, 623, 645, 650, 660, 665, 669, 702, 721, 725, 759, 776, 780, 789, 795, 800, 813, 826, 827, 844, 846, 866, 878, 887, 889, 895], "permittivity_that_each_adds": [0.01, 0.27, 0.73, 0.25, 0.02, 0.05, 0.22, 0.57, 0.19, 0.04, 0.12, 0.0, 0.01, 0.06, 0.01, 0.17, 0.24, 0.23, 0.23, 0.25, 0.03, 0.14, 0.01, 0.24, 0.04, 0.0, 0.0, 0.03, 0.0, 0.06, 0.0, 0.0, 0.0, 0.0, 0.0, 0.0, 0.07, 0.0, 0.02, 0.01, 0.27, 0.09, 0.01, 0.06, 0.06, 0.04, 0.0, 0.0, 0.08, 0.0, 0.0, 0.0, 0.0, 0.01, 0.0, 0.02, 0.04, 0.0, 0.16, 0.14, 0.01, 0.0, 0.06, 0.0, 0.02, 0.08, 0.07, 0.01, 0.03, 0.08, 0.02, 0.03, 0.11, 0.05, 0.0, 0.05, 0.01, 0.0, 0.01, 0.0, 0.0], "other_optical_frequencies_cm-1": [], "highest_polar_longitudinal_frequency_cm-1": 941}, "measured": ["Measured on CaAl2O4 (P21/c): refractive index 1.643 (at 589 nm).", "Measured on CaAl2O4 (P21/c): size of the birefringence 0.02 (single crystal, at 589 nm)."], "ground_state": {"method": "r²SCAN", "program": "dft", "energy_above_hull_meV_per_atom": 15, "magnetic_order": "none"}, "notes_on_the_results": {"notes": ["Of the 5.97 that the ions add to the mean permittivity, 0.73 comes from the vibration at 107 cm⁻¹ (kinetic energy 64% O, 21% Al and 14% Ca) and 0.57 from that at 153 cm⁻¹ (77% Ca and 17% O). The lowest vibration that adds 0.1 or more is at 93 cm⁻¹ (72% O and 19% Al), and adds 0.27. The polar vibrations' mean frequency, weighted by what each adds and taken over inverse squares, is 168 cm⁻¹.", "The lowest optical vibration's kinetic energy is 48% O, 32% Ca and 20% Al, and the highest one's 78% O and 22% Al.", "The remaining notes are on the crystal's structure and ground state.", "The crystal lies 15 meV per atom above another structure of this formula, one from the Materials Project in space group P2_1/m."]}, "run_times": {"this_property": ["r²SCAN DFPT Γ-point phonons, permittivity and Born charges with their ground state (28 atoms, 36 k-points, further k-points of its own for the field's response): 78 s on 16 vCPUs (AMD EPYC)."]}}